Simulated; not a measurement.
{"formula": "Si3N4", "space_group": "P6_3/m", "property": "point defect", "of": {"defect": "Fe on Si's site"}, "method": {"name": "r²SCAN supercell at one k-point, searched from several starting structures in PBEsol, corrected for its size, and set against HSE06's band edges", "program": "VASP 6.6.1, with our DFT code for the band edges and the permittivity, and pydefect 0.10.1 for the correction", "known_error": "Twenty-nine levels of Ti to Cu, nearly all in tetrahedral semiconductors, were 0.2 eV from measured ones on average, but both in gaps of over 3.5 eV were 0.8 too high; formation energies were 0.5 eV off for Schottky and Frenkel pairs, nearly all in halides, and a like calculation of neutral oxygen vacancies was 0.8 eV off."}, "notes": ["Where Fe has a partly filled d or f shell, its levels are less sure, since r²SCAN misplaces such a shell.", "The remaining notes are on the crystal's structure and ground state.", "The gap in r²SCAN is typically 20 to 30% too narrow, by our tests."], "caution": "Some of these results are doubtful; see the notes after them.", "values": {"host_band_gap_eV": 5.77, "stable_charges": [1, 0, -1, -2], "transition_levels": [{"charges": "+1/0", "above_valence_band_eV": 0.49, "below_conduction_band_eV": 5.28}, {"charges": "0/-1", "above_valence_band_eV": 1.24, "below_conduction_band_eV": 4.53}, {"charges": "-1/-2", "above_valence_band_eV": 4.03, "below_conduction_band_eV": 1.74}], "formation_energy_with_fermi_level_at_valence_band_top_eV": {"+2": 3.08, "+1": 2.94, "0": 3.43, "-1": 4.67, "-2": 8.7, "-3": 14.87, "-4": 20.85}, "formation_energy_with_fermi_level_in_mid_gap_eV": 1.78, "growth_for_these_energies": {"favours_the_defect": "most", "chemical_potentials_from_elements_at_0_K_eV": {"Fe": 0.0, "Si": -1.62}, "in_equilibrium_with": ["elemental Fe", "N₂ gas at 1000 K and 1 bar"]}, "unpaired_electrons": {"+1": 1, "0": 4, "-1": 5, "-2": 4}, "capture_of_a_carrier": {"charge_before": -2, "captures": "hole", "zero_phonon_line_eV": 4.03, "relaxation_energy_eV": 0.57, "mean_phonon_energy_meV": 112, "huang_rhys_factor": 5.0, "classical_barrier_to_nonradiative_capture_eV": 5.31, "emission_peak_if_radiative_eV": 3.46, "emission_width_at_300_K_eV": 0.6}}, "structure": {"cell": {"a": 7.606, "c": 2.906}, "sites": [["Si", "6h", 0.1755, 0.4061, 0.25], ["N", "2c", "1/3", "2/3", 0.25], ["N", "6h", 0.3303, 0.2991, 0.25]], "relaxed_in": "r²SCAN", "starting_structure": "a measured one from the Crystallography Open Database"}, "ground_state": {"method": "r²SCAN", "program": "our DFT code", "energy_above_hull_meV_per_atom": 0, "magnetic_order": "none"}, "notes_on_the_results": {"notes": ["Charges from +2 to −4 were calculated, in a supercell of 84 atoms whose images lie 9.6 Å apart. There, at one mean-value k-point, away from Γ, VASP relaxed 46 defect structures with PBEsol, and then, with r²SCAN, the best at each charge that the defect held. A relaxation stops, often at its first step in the second functional, once it is predicted to gain under 4 meV more in the first or 8 meV in the second, and that gain is counted. One that runs out of steps may have up to 50 meV left. The size correction (after Kumagai and Oba) uses a static permittivity of 7.7.", "Aligned by the mean electrostatic potential, HSE06's valence-band top lies 0.68 eV below r²SCAN's, and its conduction-band bottom 0.11 eV above r²SCAN's, whose gap is 4.98 eV with the supercell's settings. Unless it is said below, a deep level stays put while those edges move, so its depth changes by that edge's shift.", "With r²SCAN, VASP also ran the states that are stable or nearly so in a larger supercell, of 168 atoms whose images lie 13.2 Å apart, but at a charge of +2, a carrier that was held in the first cell didn't stay localised there. So they all keep the first cell's energies, of which that state's is less sure than usual.", "At a charge of −2, with four unpaired electrons and 93% of the atoms' spin on one Fe, it has 4 N at 1.94 to 1.97 Å, where Si had 4 N at 1.73 Å. At a charge of −1, with five unpaired electrons and 86% of the atoms' spin on one Fe, it has 4 N at 1.90 Å, where Si had 4 N at 1.73 Å. At a charge of 0, with four unpaired electrons and 87% of the atoms' spin on one Fe, it has 4 N at 1.82 to 1.87 Å, where Si had 4 N at 1.73 Å. At a charge of +1, with one unpaired electron and 71% of the atoms' spin on one Fe, it has 4 N at 1.73 to 1.78 Å, where Si had 4 N at 1.73 Å.", "At a charge of −2 the defect can capture a hole from the valence-band top, which frees 4.03 eV. The atoms then move, by 0.7 amu^½ Å in mass-weighted distance, and give 0.57 eV to phonons, so the emission peaks at 3.46 eV. Of that relaxation, 0.24 eV is the correction for the cell's size, mostly for the ions' polarisation beyond it. The motion and its forces are only those within the cell. By the forces that set off that motion, the phonons' mean energy is 112 meV, and so the Huang–Rhys factor is 5.0. That makes the band 0.59 eV wide at half its height in the cold, and 0.60 eV at 300 K. The two states' parabolas cross 5.3 eV up, which is the classical barrier to capture without light. Any error in HSE06's gap passes into these energies. Stiff modes rule the phonons' mean energy, so the Huang–Rhys factor is a lower bound. This isn't the light of a transition within Fe's own d or f shells, which wasn't calculated. The hole is taken from its band's edge, though by this method it first traps itself in this crystal, by 0.16 eV, which would lower the zero-phonon line by as much. In our tests in GaN, this method's emission peaks were 0.15 to 0.9 eV too low.", "N₂ is taken as no richer than at 1000 K and 1 bar, and all else is at 0 K. With the Fermi level less than 1.42 eV below the conduction-band bottom its energy is below zero, so it would form until it had pushed the Fermi level back.", "At a charge of +2, where it isn't stable, the last carriers may be the band's own, which only so small a cell holds near the defect. The size correction reaches 4.1 eV, so the energy at a charge of −3 and −4 is less sure. The level (+1/0) lies inside r²SCAN's own valence band, and would leave the gap if it moved with that edge to HSE06's. Only the nearest neighbours are listed, so longer bonds may be left out. HSE06 often makes so wide a gap too narrow, by a few tenths of an eV or, in the widest, by over 2 eV, so levels may lie further from one edge or both than is given, and one just inside the true gap may be missed. The edges' error also passes into the formation energies of charged states, and of those with a shallow or localised carrier."]}, "run_times": {"this_property": ["Our DFT code, r²SCAN single point (14 atoms, 72 k-points): 5 s on 4 vCPUs (AMD EPYC).", "Our DFT code, HSE06 single point with band energies (14 atoms, 63 k-points, bands at 6 k-points): 34 s on 16 vCPUs (AMD EPYC).", "Our DFT code, r²SCAN single point with band energies (14 atoms, 160 k-points, bands at 4 k-points): 6 s on 4 vCPUs (AMD EPYC).", "Our DFT code, r²SCAN DFPT Γ-point phonons, permittivity and Born charges with their ground state (14 atoms, 72 k-points, 72-point k-mesh for the density and further k-points of its own for the field's response): 18 s on 16 vCPUs (AMD EPYC).", "pydefect, finite-size charge corrections, 49 runs: 2 to 4 s each on 4 vCPUs, summing to 1.9 min.", "Its runs, timed or not, include those on the perfect crystal, and any on an element, but not those behind its hull of competing phases."]}}